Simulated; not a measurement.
{"formula": "TaMnP", "space_group": "P2_1/m", "property": "magnetic ground state among collinear orders", "method": {"name": "r²SCAN", "program": "dft", "known_error": "On metals of V to Ni other than oxides and halides in our tests, it told rightly whether a magnet has a net moment or is an antiferromagnet in 82 of 96, made strong magnets' net moments 14% too large on average, and gave moments to 13 of 22 that have no magnetic order. Its competing phases and elements may have used any of our builds. Put on one zero, their energies agreed within 0.13 meV per atom in nine of ten, but about one magnetic run in fifty ended in another state."}, "notes": ["The moments are spins alone, and a site's is that within a sphere whose radius is about 0.4 of its atom's shortest bond.", "A label such as Ta1 counts that element's sites, in the structure's order.", "The values with spin–orbit coupling rest on a further run, with no atom moved and the spins started along c. All the others leave it out.", "The polarisation is averaged over about 0.1 eV.", "Moments that are too large can reverse the polarisation's sign, as they do in iron.", "In our tests r²SCAN made most magnetic metals' net moments too large, a few by over half. A weak moment can be several times too large, and even a large one may not be real."], "caution": "Some of these results are doubtful; see the notes after them.", "structure": {"cell": {"a": 6.316, "b": 3.465, "c": 10.898, "beta": 90.13}, "sites": [["Ta", "2e", 0.0293, 0.25, 0.2167], ["Ta", "2e", 0.5377, 0.25, 0.1154], ["Ta", "2e", 0.6455, 0.25, 0.4168], ["Mn", "2e", 0.0089, 0.25, 0.5879], ["Mn", "2e", 0.1399, 0.25, 0.9588], ["Mn", "2e", 0.6355, 0.25, 0.7053], ["P", "2e", 0.2408, 0.25, 0.4197], ["P", "2e", 0.2661, 0.25, 0.7506], ["P", "2e", 0.7618, 0.25, 0.9127]], "relaxed_in": "r²SCAN", "starting_structure": "a calculated one from the Alexandria database"}, "values": {"magnetic_order": "ferrimagnetic", "kind_of_order_is_decided_in_this_method": true, "net_moment_μB_per_formula_unit": 0.62, "magnetisation_T": 0.18, "site_moments_μB": {"Ta1": -0.11, "Ta2": -0.03, "Mn1": 2.28, "Mn2": 2.16, "Mn3": -2.37}, "spin_polarisation_at_fermi_level_percent": 15, "with_spin_orbit": {"sizes_of_spin_moments_μB": {"Mn": {"from": 2.16, "to": 2.36}}, "net_spin_moment_μB_per_formula_unit": 0.62}, "without_it_on_the_same_k_points": {"sizes_of_spin_moments_μB": {"Mn": {"from": 2.16, "to": 2.37}}, "net_spin_moment_μB_per_formula_unit": 0.61}, "list_of_orders": [{"order": "the ground state's order (spins opposed in none of the Mn1–Mn1 pairs at 2.56 Å, all of the Mn1–Mn3 pairs at 2.65 Å, none of the Mn2–Mn2 pairs at 2.66 Å, none of the Mn1–Mn2 pairs at 4.13 Å and all of the Mn2–Mn3 pairs at 4.14 Å)", "energy_meV_per_magnetic_atom": -12.0}, {"order": "spins opposed in none of the Mn1–Mn1 pairs at 2.56 Å, none of the Mn1–Mn3 pairs at 2.65 Å, none of the Mn2–Mn2 pairs at 2.66 Å, all of the Mn1–Mn2 pairs at 4.13 Å and none of the Mn2–Mn3 pairs at 4.14 Å", "energy_meV_per_magnetic_atom": -4.9}, {"order": "spins opposed in none of the Mn1–Mn1 pairs at 2.56 Å, all of the Mn1–Mn3 pairs at 2.65 Å, all of the Mn2–Mn2 pairs at 2.66 Å, none of the Mn1–Mn2 pairs at 4.13 Å and all of the Mn2–Mn3 pairs at 4.14 Å", "energy_meV_per_magnetic_atom": -0.7}, {"order": "spins opposed in none of the Mn1–Mn1 pairs at 2.56 Å, none of the Mn1–Mn3 pairs at 2.65 Å, none of the Mn2–Mn2 pairs at 2.66 Å, all of the Mn1–Mn2 pairs at 4.13 Å and all of the Mn2–Mn3 pairs at 4.14 Å", "energy_meV_per_magnetic_atom": 0}, {"order": "spins opposed in all of the Mn1–Mn1 pairs at 2.56 Å, none of the Mn1–Mn3 pairs at 2.65 Å, none of the Mn2–Mn2 pairs at 2.66 Å, all of the Mn1–Mn2 pairs at 4.13 Å and all of the Mn2–Mn3 pairs at 4.14 Å", "energy_meV_per_magnetic_atom": 34}]}, "ground_state": {"method": "r²SCAN", "program": "dft", "energy_above_hull_meV_per_atom": 22}, "notes_on_the_results": {"notes": ["By their coarse meshes of k-points, the list's energies can be several meV off.", "The crystal lies 22 meV per atom above another structure of this formula, one from the Materials Project in space group Pnma.", "Spins are parallel out to 2.63 Å, and opposed in all of the Mn1–Mn3 pairs at 2.69 Å and in none of the Mn1–Mn1 pairs at 3.46 Å.", "This is the lowest state found from 49 collinear starts. The list's distances and energies, per Mn, are from rougher runs with fewer k-points, on the structure relaxed from parallel spins. With the two compared states relaxed and with the full k-points, this state lies 19.5 meV per Mn below the state that parallel spins led to. Some spins of a parallel start turned over by themselves, so there is no relaxed parallel state to compare with. The list leaves out further states, from +4.6 up."]}}